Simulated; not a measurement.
{"formula": "V3Cr2Rh", "space_group": "P4/mmm", "property": "magnetic ground state among collinear orders", "method": {"name": "r²SCAN", "program": "dft", "known_error": "On metals of V to Ni other than oxides and halides in our tests, it told rightly whether a magnet has a net moment or is an antiferromagnet in 82 of 96, made strong magnets' net moments 14% too large on average, and gave moments to 13 of 22 that have no magnetic order. Its competing phases and elements may have used any of our builds. Put on one zero, their energies agreed within 0.13 meV per atom in nine of ten, but about one magnetic run in fifty ended in another state."}, "notes": ["The moments are spins alone, and a site's is that within a sphere whose radius is about 0.4 of its atom's shortest bond.", "A label such as V1 counts that element's sites, in the structure's order.", "The polarisation is averaged over about 0.1 eV.", "Moments that are too large can reverse the polarisation's sign, as they do in iron.", "r²SCAN puts the magnetic metals Cr, Fe and Co too low in energy beside many of their compounds, so one that has been made can seem unstable, most of all where that element is among its competing phases.", "In our tests r²SCAN made most magnetic metals' net moments too large, a few by over half. A weak moment can be several times too large, and even a large one may not be real."], "caution": "Some of these results are doubtful; see the notes after them.", "values": {"magnetic_order": "ferrimagnetic", "kind_of_order_is_decided_in_this_method": true, "net_moment_μB_per_formula_unit": 0.24, "magnetisation_T": 0.036, "site_moments_μB": {"V1": 1.19, "V2": 1.01, "Cr": -1.59}, "spin_polarisation_at_fermi_level_percent": 79, "list_of_orders": [{"order": "the ground state's order (spins opposed in all of the Cr–V2 pairs at 2.52 Å, all of the Cr–V1 pairs at 2.56 Å and none of the V2–V2 pairs at 3.18 Å)", "energy_meV_per_magnetic_atom": 0}, {"order": "spins opposed in all of the Cr–V2 pairs at 2.52 Å, all of the Cr–V1 pairs at 2.56 Å and all of the V2–V2 pairs at 3.18 Å", "energy_meV_per_magnetic_atom": 19.7}, {"order": "spins opposed in all of the Cr–V2 pairs at 2.52 Å and all of the V2–V2 pairs at 3.18 Å (0.6 μB on only 2/3 of the V and 0.7 μB on Cr)", "energy_meV_per_magnetic_atom": 42}]}, "structure": {"cell": {"a": 2.95, "c": 8.962}, "sites": [["V", "1a", 0, 0, 0], ["V", "2g", 0, 0, 0.3225], ["Cr", "2h", 0.5, 0.5, 0.1652], ["Rh", "1d", 0.5, 0.5, 0.5]], "relaxed_in": "r²SCAN", "starting_structure": "a calculated one from the Alexandria database"}, "ground_state": {"method": "r²SCAN", "program": "dft", "energy_above_hull_meV_per_atom": 71}, "notes_on_the_results": {"notes": ["By their coarse meshes of k-points, the list's energies can be several meV off.", "Spins are opposed in all of the Cr–V2 pairs at 2.52 Å and in all of the Cr–V1 pairs at 2.56 Å.", "This is the lowest state found from 36 collinear starts. The list's distances and energies, per V or Cr atom, are from rougher runs with fewer k-points, on the structure relaxed from parallel spins. Some spins of a parallel start turned over by themselves, so there is no relaxed parallel state to compare with. The list leaves out the state without moments, which lies at +43."]}}